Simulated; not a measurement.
{"formula": "ZrFeAs2", "space_group": "P4/nmm", "property": "electric field gradients and quadrupole couplings", "method": {"name": "r²SCAN", "program": "dft", "known_error": "In our tests on 74 crystals, none a known magnet or with a U, 83 quadrupole couplings lay typically 10% from the measured ones, but small ones can be far off, and in four salts with nearly degenerate d orbitals Fe's Mössbauer splittings were mostly 1.6 to 3 times too large."}, "notes": ["The gradients are for atoms at rest. Vzz is the tensor's principal value of largest size. A coupling is the size of eQVzz/h, for the isotope's tabulated quadrupole moment Q (Stone, IAEA, INDC(NDS)-0833, 2021). A site's number counts its element's sites in the structure's order.", "The gradients are those of the magnetic state, whose order, uneven filling of the orbitals or slight distortion can give a site a gradient or an asymmetry that the structure's symmetry forbids. Where it makes a site's atoms differ, the largest is given. An NQR line leaves out the hyperfine field of that order, which would split it.", "The remaining notes are on the crystal's structure and ground state.", "r²SCAN puts the magnetic metals Cr, Fe and Co too low in energy beside many of their compounds, so one that has been made can seem unstable, most of all where that element is among its competing phases.", "In square sheets of Fe in tetrahedra, r²SCAN gives moments that are too large, and often a gap. Real crystals with such sheets are mostly metals, with smaller moments or, as in FeSe and LiFeAs, no magnetic order.", "r²SCAN can give a metal moments that are too large, or that the real one lacks, and can choose the wrong order."], "caution": "Some of these results are doubtful; see the notes after them.", "values": {"sites": {"Zr": {"Vzz_1e21_V_per_m2": -1.68, "asymmetry": 0.0, "isotope": "91Zr", "quadrupole_coupling_size_MHz": 7.16, "highest_NQR_line_MHz": 2.15}, "Fe": {"Vzz_1e21_V_per_m2": 1.61, "asymmetry": 0.0}, "As1": {"Vzz_1e21_V_per_m2": -17.7, "asymmetry": 0.0, "Vzz_axis": "along c", "isotope": "75As", "quadrupole_coupling_size_MHz": 133, "highest_NQR_line_MHz": 66.5}, "As2": {"Vzz_1e21_V_per_m2": 1.81, "asymmetry": 0.0, "Vzz_axis": "along c", "isotope": "75As", "quadrupole_coupling_size_MHz": 13.6, "highest_NQR_line_MHz": 6.79}}}, "structure": {"origin_choice": 2, "cell": {"a": 3.743, "c": 9.641}, "sites": [["Zr", "2c", 0.25, 0.25, 0.2778], ["Fe", "2a", 0.75, 0.25, 0], ["As", "2b", 0.75, 0.25, 0.5], ["As", "2c", 0.25, 0.25, 0.824]], "relaxed_in": "r²SCAN", "starting_structure": "a calculated one from the Alexandria database"}, "ground_state": {"method": "r²SCAN", "program": "dft", "energy_above_hull_meV_per_atom": 35, "magnetic_order": "antiferromagnetic"}, "notes_on_the_results": {"notes": ["By Löwdin's projections, As1's p orbital along the axis of Vzz holds 1.35 electrons, and the two across it 1.06 each on average; As2's p orbital along the axis of Vzz holds 1.34 electrons, and the two across it 1.33 each on average. These counts move charge from anions to cations, so they compare only between sites with like neighbours, and to about 0.03 electron. In our tests such counts followed large changes of a gradient, but not always those of about 10%.", "At Zr and Fe, a coarser mesh of k-points may change the gradient by up to a quarter, or by 0.04 × 10²¹ V/m² where it is small."]}, "run_times": {"this_property": ["r²SCAN single point with electric field gradients, 2 runs (16 atoms, spin-polarised): 24 s (507 k-points) and 35 s (676 k-points) on 16 vCPUs (Intel Xeon).", "r²SCAN single point (16 atoms, 392 k-points, spin-polarised): 61 s on 16 vCPUs (Intel Xeon).", "Together these used 32 vCPU-minutes."]}}